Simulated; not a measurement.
{"formula": "Fe6CoSi", "space_group": "P4/mmm", "property": "optical response and colour of a metal", "method": {"name": "r²SCAN", "program": "dft", "known_error": "In our tests on 21 metals, its reflectance near 633 nm missed the measured one by 4 percentage points in the median, but by 19 to 28 in copper, TiN and AuAl₂, and in an earlier test by 38 in VN."}, "notes": ["The spectrum is that of independent particles, without local fields or spin–orbit coupling. The free electrons' damping isn't calculated, but taken as 0.1 eV. The transitions between bands are smeared by 0.1 eV, and their lifetimes, which would smooth peaks and dips, are left out.", "A reflectance is a flat surface's at normal incidence, and the colour is that of its mirror reflection in daylight. They and ε are means over polarisations. The film is free-standing and has that mean ε, and the sunlight is AM1.5G. The sphere is far smaller than the wavelength, and a value for a range is a mean over photon energy.", "These are the figures of the magnetic order that is given, and can change much with that order. The plasma energy and colour can be far off if the moments are false.", "The lowest plasmon is taken as the first energy at which ε₁ rises through zero with an ε₂ under 2, or under 5 if that zero is sharp. The strongest peak of energy loss can lie far higher. Over 8 eV ε₁ often grazes zero, so the plasmon can be many eV wide, and another zero could have counted. Its energy hasn't been tested against measurement.", "The remaining notes are on the crystal's structure and ground state.", "r²SCAN puts the magnetic metals Cr, Fe and Co too low in energy beside many of their compounds, so one that has been made can seem unstable, most of all where that element is among its competing phases.", "r²SCAN can give a metal moments that are too large, or that the real one lacks, and can choose the wrong order."], "structure": {"cell": {"a": 3.972, "c": 5.785}, "sites": [["Fe", "1a", 0, 0, 0], ["Fe", "1d", 0.5, 0.5, 0.5], ["Fe", "4i", 0, 0.5, 0.2549], ["Co", "1b", 0, 0, 0.5], ["Si", "1c", 0.5, 0.5, 0]], "relaxed_in": "r²SCAN", "starting_structure": "a calculated one from the Open Quantum Materials Database"}, "values": {"unscreened_plasma_energy_of_free_electrons_eV": 5.18, "least_unscreened_plasma_energy_over_polarisations_eV": 4.97, "polarisation_of_plasmon_and_onset": "along c", "lowest_plasmon_eV": 17.64, "interband_onset_eV": null, "reflectance_percent": {"450 nm": 53, "550 nm": 56, "633 nm": 56, "650 nm": 56}, "permittivity_at_633_nm": {"ε1": -1.7, "ε2": 21}, "interband_ε2": {"0.5 eV": 53, "0.75 eV": 36, "1 eV": 43, "1.25 eV": 40, "1.5 eV": 24, "2 eV": 21, "3 eV": 15, "5 eV": 6.6}, "plasmonic_quality_−ε1/ε2_at_633_nm": 0.08, "colour_CIELAB": {"L*": 80, "a*": -2, "b*": 3, "C*": 3}, "sunlight_absorbed_by_an_opaque_piece_percent": 37, "daylight_through_a_10_nm_film_percent": 21, "width_of_hyperbolic_range_eV": 0.0, "absorption_of_a_small_sphere_in_water_um2_per_um3": {"400 to 700 nm": 15, "700 to 1350 nm": 4.8}, "mean_interband_ε2_from_800_to_2500_nm": 38}, "ground_state": {"method": "r²SCAN", "program": "dft", "energy_above_hull_meV_per_atom": 29, "magnetic_order": "ferromagnetic"}, "notes_on_the_results": {"notes": ["The free electrons' plasma energy is 5.18 eV (5.0 across c and 5.6 along c). The plasmon is given for light polarised along c, where the crystal conducts best. That polarisation's ε₁ first rises through zero at 1.86 eV, but with an ε₂ of 20 that is too damped to count as a plasmon. The lowest zero that is sharp, or has little loss, is the plasmon at 17.64 eV.", "For light polarised along c, the ε₂ of the transitions between bands is already over 1 at 0.3 eV, the lowest energy that is looked at, so no onset is given. A clear window, in which it stays under 1 just above the plasmon, is looked for only where the plasmon lies under 5 eV.", "At 633 nm, by axis, ε is −2.8 + 22i across c and 0.52 + 20i along c. Depending on the polarisation, it reflects 57% across c and 53% along c, a contrast of 4 points.", "The absorption of a small sphere of it in water has no strong, clear peak between 0.5 and 5 eV, but rises to 81 μm² per μm³ by 5 eV. The sphere's plasmon needs ε₁ near −3.5 and a small ε₂.", "From 6.55 eV to 7.30 eV, ε₁ is negative for one polarisation and positive for another, and that is the widest of several such stretches. But to count as hyperbolic it has to be larger in size than ε₂ in both, and no such range is 0.05 eV wide. Within that stretch it comes nearest at 7.16 eV, where ε is −0.23 + 5.4i across c and 0.24 + 5.5i along c."]}, "run_times": {"this_property": ["r²SCAN single point with independent-particle optics (8 atoms, 972 k-points, 66 empty bands, spin-polarised): 11 min on 4 vCPUs (AMD EPYC)."]}}